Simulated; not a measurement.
{"formula": "ZrVCo4", "space_group": "F-43m", "property": "magnetic ordering temperature, exchange couplings and magnons", "method": {"name": "r²SCAN linear response, with a classical Monte Carlo", "program": "The DFT code and UppASD 6.0.2"}, "notes": ["The spins are turned slightly, with all the electrons free to relax, and the energy is mapped on E = −Σ J e·e over pairs of unit vectors, so a positive J favours parallel spins.", "The Curie–Weiss temperature is much rougher than an ordering temperature, and can have the wrong sign where couplings compete.", "A coupling's neighbours are the number of such pairs that an atom of its first site has, on average.", "The remaining notes are on the crystal's structure and ground state.", "r²SCAN puts the magnetic metals Cr, Fe and Co too low in energy beside many of their compounds, so one that has been made can seem unstable, most of all where that element is among its competing phases.", "r²SCAN can give a metal moments that are too large, or that the real one lacks, and can choose the wrong order."], "caution": "Some of these results are doubtful; see the notes after them.", "structure": {"cell": {"a": 6.788}, "sites": [["Zr", "4a", 0, 0, 0], ["V", "4c", 0.25, 0.25, 0.25], ["Co", "16e", 0.6244, 0.6244, 0.6244]], "relaxed_in": "r²SCAN", "starting_structure": "a calculated one from the Alexandria database"}, "values": {"curie_temperature_K": 601, "mean_field_temperature_K": 926, "curie_weiss_temperature_K": 727, "model_keeps_the_order": true, "magnon_bandwidth_meV": 569, "mean_spins_with_what_they_induce_μB": {"V": 2.01, "Co": 1.28}, "chief_couplings": [{"pair": "Co–Co", "distance_Å": 2.39, "neighbours": 3, "J_meV": 38.0}, {"pair": "Co–Co", "distance_Å": 2.41, "neighbours": 3, "J_meV": 42.2}, {"pair": "Co–Co", "distance_Å": 4.16, "neighbours": 12, "J_meV": 2.9}, {"pair": "Co–Co", "distance_Å": 4.8, "neighbours": 6, "J_meV": -5.7}, {"pair": "Co–Co", "distance_Å": 4.8, "neighbours": 6, "J_meV": 2.5}, {"pair": "V–Co", "distance_Å": 2.81, "neighbours": 12, "J_meV": 7.9}, {"pair": "V–Co", "distance_Å": 4.41, "neighbours": 4, "J_meV": -4.7}, {"pair": "V–Co", "distance_Å": 4.41, "neighbours": 12, "J_meV": -0.4}, {"pair": "V–Co", "distance_Å": 5.56, "neighbours": 12, "J_meV": 3.2}]}, "ground_state": {"method": "r²SCAN", "program": "dft", "energy_above_hull_meV_per_atom": 89, "magnetic_order": "ferromagnetic"}, "notes_on_the_results": {"notes": ["In this calculation it is a metal. The moment on Zr (0.19 μB) counts as induced, and not as a spin. Induced moments are by Hirshfeld's partitioning.", "All of one atom's couplings add up to: V +93.3, Co +257 meV. The model fades them out between 12 and 24 Å, and each sum is of the faded ones, though the chief couplings are given whole.", "In the model this order is stable against every small turn, so no spiral, canting or other order lies lower.", "Couplings that oppose this order cancel 36% of those that favour it. The Monte Carlo's figure is sensitive to errors in that share.", "The magnons are from linear spin-wave theory without anisotropy, and the stiffness D of ħω = Dq² is 394 meV Å². That is an exchange stiffness A of 14 pJ/m. But the long waves depend too much on distant couplings for that to be given as a value. The higher magnons would be broadened by the electrons' spin flips.", "The response is on a k-mesh of 1,331 points, with a smearing of 0.1 eV.", "A metal's distant couplings converge slowly. In our test on 142 metals of up to 16 atoms, by the force theorem, a k-mesh 1.5 times as fine, with the couplings faded out by 36 Å, changed the mean-field temperature by a median 1%. It changed those stiffnesses and magnon speeds that we would give as values by a median 3%, and one in ten by over 14%, and it reversed the order's stability against small turns in 9 of the metals."]}, "run_times": {"this_property": ["r²SCAN single point (6 atoms, 6×6×6 k-mesh, spin-polarised, light settings): 9 s on 4 vCPUs (Intel Xeon).", "r²SCAN single point with exchange couplings (6 atoms, 11×11×11 k-mesh, spin-polarised): 5.8 min on 16 vCPUs (Intel Xeon).", "UppASD, classical Heisenberg Monte Carlo temperature scan with the model's ground state and spin waves (5 spins and 9,371 couplings per cell, supercells of some thousands of spins): 13 min on 4 vCPUs (AMD EPYC).", "Together these used 2.4 vCPU-hours."]}}